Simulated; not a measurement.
{"formula": "Ba3(BO3)As", "space_group": "P6_3/mmc", "property": "relaxed structure and formation energy", "method": {"name": "r²SCAN", "program": "dft", "known_error": "On oxides and halides in our tests, it missed measured formation enthalpies by 0.07 eV per atom and volumes by 1% on average. Its competing phases and elements may have used any of our builds. Put on one zero, their energies agreed within 0.13 meV per atom in nine of ten, but about one magnetic run in fifty ended in another state."}, "notes": ["A learned potential took the relaxation's first steps, and DFT finished it. No distortion of lower symmetry was looked for, except any that an order of spins or orbitals brings, so the crystal may be unstable against one.", "The hull is built from a list of measured and predicted phases of these elements, in the same method. Most of those were relaxed by a learned potential and then loosely by DFT, which in a few left the potential's cell as it was.", "A label such as Ba1 counts that element's sites, in the structure's order.", "Our list of phases has no other structure of this formula, so none was compared.", "The gap in r²SCAN is typically 20 to 30% too narrow, by our tests."], "values": {"formation_energy_eV_per_atom": -2.542, "energy_above_hull_meV_per_atom": 0, "cohesive_energy_eV_per_atom": 5.5, "band_gap_eV": 1.82, "gap_is_direct": false, "least_direct_gap_eV": 2.03, "density_g_per_cm3": 4.91, "volume_Å3_per_atom": 23.06, "magnetic_order": "none", "dimensions_of_bonding": 3, "is_polar": false, "nearest_neighbours_Å": {"B–O": 1.39, "Ba–O": 2.74, "Ba–As": 3.48}, "neighbours": {"Ba1": "6 O at 2.77 Å and 2 As at 3.48 Å [BaO₆As₂ hexagonal bipyramid]", "Ba2": "3 O at 2.74 Å and 3 As at 3.50 Å [BaO₃As₃ octahedron, angles 70 to 105°]", "B": "3 O at 1.39 Å", "As": "8 Ba (2 at 3.48 and 6 at 3.50 Å)", "O": "1 B at 1.39 Å and 4 Ba (2 at 2.74 and 2 at 2.77 Å)"}, "shortest_distances_of_other_pairs_Å": {"Ba–B": 3.19, "Ba–Ba": 3.8}, "lowest_mixture_of_other_formulas": [{"formula": "Ba3(BO3)2", "space_group": "C2/c", "share_of_atoms": 0.688, "formation_energy_eV_per_atom": -3.026, "structure_is_from": "our own calculations"}, {"formula": "Ba3As2", "space_group": "I-42d", "share_of_atoms": 0.312, "formation_energy_eV_per_atom": -1.341, "structure_is_by_analogy": true}], "energy_above_that_mixture_meV_per_atom": -42}, "measured": ["Measured at an unlisted temperature: a = 5.528 Å and c = 13.606 Å (Somer et al., Zeitschrift für Kristallographie - New Crystal Structures 212, 300, 1997; COD 8103921). The relaxed volume is 2.5% larger. In the measured cell, the relaxed fractional coordinates put every atom within 0.04 Å of its measured place.", "Measured: volume 22.50 Å³/atom (diffraction)."], "structure": {"cell": {"a": 5.534, "c": 13.914}, "sites": [["Ba", "2b", 0, 0, 0.25], ["Ba", "4f", "1/3", "2/3", 0.6021], ["B", "2c", "1/3", "2/3", 0.25], ["As", "2a", 0, 0, 0], ["O", "6h", 0.4782, 0.9564, 0.25]], "relaxed_in": "r²SCAN", "before_relaxation": {"source": "a measured one from the Crystallography Open Database", "space_group": "P6_3/mmc", "cell": {"a": 5.528, "c": 13.606}, "sites": [["Ba", "2b", 0, 0, 0.25], ["Ba", "4f", "1/3", "2/3", 0.5994], ["B", "2c", "1/3", "2/3", 0.25], ["As", "2a", 0, 0, 0], ["O", "6h", 0.4775, 0.955, 0.25]]}}, "notes_on_the_results": {"notes": ["Through its 2 As and 6 O, Ba1 shares faces with 6 Ba, edges with 3 B, and corners with 14 Ba. Through its 3 As and 3 O, Ba2 shares faces with 4 Ba, edges with 3 Ba, and corners with 12 Ba (Ba–As–Ba 105 to 180°) and 3 B. Through its 3 O, B shares edges with 3 Ba, and corners with 6 Ba.", "The formation energy is relative to bcc Ba, α-rhombohedral B, black As (not its usual form) and O₂ molecules.", "The relaxed crystal is itself among the listed phases, one from the Materials Project, and the Materials Project or the COD lists a sample in its space group.", "No moments survive from a start with parallel spins.", "The band gap is indirect, from K to Γ. The least direct gap lies at M."]}, "run_times": {"relaxation_and_ground_state": ["r²SCAN single point, 2 runs (16 atoms): 14 s (147 k-points) and 16 s (32 k-points, spin-polarised) on 4 vCPUs (AMD EPYC).", "r²SCAN relaxation (16 atoms, 32 k-points, 5 steps): 13 s on 4 vCPUs (AMD EPYC).", "r²SCAN single point with band energies (16 atoms, 32 k-points, bands at 39 k-points): 8 s on 16 vCPUs (AMD EPYC).", "r²SCAN single point with band energies (16 atoms, 32 k-points, bands at 18 k-points): 11 s on 4 vCPUs (AMD EPYC).", "Together these used 5.7 vCPU-minutes."]}}